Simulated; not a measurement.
{"formula": "Y2BiIrO8", "space_group": "Cmmm", "property": "band gap", "method": {"name": "HSE06, without phonons or spin–orbit coupling", "program": "dft", "known_error": "In our one test on a magnet of a 4d or 5d metal HSE06's gap was about 2 eV wider than the measured one, and in 44 magnetic insulators of 3d metals it missed by 0.7 eV on average."}, "notes": ["Whether the gap is direct is judged in the zone of the magnetic cell, which is twice as large as the crystal's primitive cell and folds its bands.", "Spin–orbit coupling, which is left out, may narrow this gap.", "In our tests on 266 insulators with bismuth, it took 0.45 eV off the gap in the median, and up to 1.7.", "HSE06 with spin–orbit coupling isn't set up here for magnets.", "An atomic sphere holds only a third to three quarters of a 4d or 5d ion's spin.", "The remaining notes are on the crystal's structure and ground state.", "The magnetic orders were compared without spin–orbit coupling, which is strong on Ir, and can change which is lowest.", "r²SCAN can choose the wrong magnetic order, or give one to a crystal that really has none."], "values": {"band_gap_eV": 2.26, "gap_type": "indirect", "least_direct_gap_eV": 2.29, "band_gap_with_spin_orbit_eV": null, "sizes_of_the_largest_moments_within_atomic_spheres_μB": {"Ir": 0.88, "O": 0.22}}, "structure": {"cell": {"a": 6.93, "b": 7.125, "c": 6.652}, "sites": [["Y", "4k", 0, 0, 0.2552], ["Bi", "2b", 0.5, 0, 0], ["Ir", "2c", 0.5, 0, 0.5], ["O", "4g", 0.1991, 0, 0], ["O", "4h", 0.2258, 0, 0.5], ["O", "8n", 0, 0.3209, 0.2705]], "relaxed_in": "r²SCAN", "starting_structure": "a calculated one from the Alexandria database"}, "ground_state": {"method": "r²SCAN", "program": "dft", "energy_above_hull_meV_per_atom": 39, "band_gap_eV": 1.04, "band_gap_with_spin_orbit_eV": 0.98, "magnetic_order": "antiferromagnetic"}, "run_times": {"this_property": ["HSE06 single point with band energies (24 atoms, 3×3×3 k-mesh, bands at 9 k-points, spin-polarised): 72 s on 16 vCPUs (AMD EPYC)."]}}